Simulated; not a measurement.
{"material": "amorphous As₄₀Se₆₀", "family": "selector and phase-change alloys", "design": {"base": "As", "second": "Se", "second_percent": 60, "third": null, "third_percent": 0, "fourth": null, "fourth_percent": 0}, "nominal_atomic_percent": {"As": 40.0, "Se": 60.0}, "method": "One cell of this glass, which learned potentials quenched from the melt and DFT then relaxed. One cell's values scatter about the glass's. The melts were cooled under a load, which was chosen to bring six trial glasses near their measured densities. So fast a quench leaves more disorder than a real glass has, and the composition may really crystallise or unmix. VASP then calculated the cells in r²SCAN+rVV10 at one k-point, without spin. A cell counts as relaxed if no force is over 0.15 eV/Å. A learned potential proposes how the ions follow a strain or a field, and directions in which it slides are pinned. That can leave one cell's modulus a fifth too high. The moduli are Voigt's averages, an upper bound. Neighbours are counted within 0.4 Å of the sum of their covalent radii but not across four-membered rings, and their means are over the atoms. The mean bond length averages each kind of bond's median. The formation energy is from the elements' crystals and molecules, whose runs had their own cutoff and k-meshes, with no correction. The electrons' responses are plain r²SCAN's. The spectrum is of independent electrons on a finer mesh, with the empty bands raised by HSE06's shift. Tauc's line is fitted where α is 100,000 to 400,000 per cm. The index is at 1550 nm, from that spectrum alone. The index leaves out the defects' absorption, below the Tauc gap or under 0.25 eV in r²SCAN. A nearly gapless cell's index can be a fifth from the others'.", "check_against_measurements": {"summary": "Against measurements on chalcogenide films and glasses, this method's mean error, and its root-mean-square error in a change, were: density 3% low and 4% (32 cases, and 1 with no value); Young's modulus 14% low and 20% (32 cases); index 7% high and 11% (18 cases); dielectric constant κ 4% high and 24% (8 cases, and 2 with no value); Tauc gap 22% low and 29% (27 cases). Over amorphous materials of all sorts, they were 1% high and 2% for 50 bond lengths, and 1% high and 13% for 53 coordination numbers. Between like materials the Tauc gap did no better than predicting no change. There were too few cases to judge dielectric constant κ. No formation energy or thermal conductivity was compared.", "properties": {"density": {"bar": "met", "least_change_taken_as_resolved": "10%"}, "Young's modulus": {"bar": "missed, with an error in a change of 20%, against a bar of 13% and 44% for predicting no change", "least_change_taken_as_resolved": "22%"}, "refractive index": {"bar": "missed, with an error in a change of 11%, against a bar of 3.5% and 22% for predicting no change", "least_change_taken_as_resolved": "13%"}, "mean bond length": {"bar": "missed, with an error in a change of 2.7% among films, against a bar of 2% and 22% for predicting no change", "least_change_taken_as_resolved": "4%"}, "mean coordination number": {"bar": "missed, with an error in a change of 13% (15% among films), against a bar of 10% and 69% for predicting no change", "least_change_taken_as_resolved": "17%"}}, "failed": {"Tauc gap, between like materials": "an error in a change of 29%, against a bar of 9% and 24% for predicting no change"}}, "atoms_in_the_cell": {"As": 40, "Se": 60}, "density_g_per_cm3": 4.394, "youngs_modulus_gpa": 15.525, "mean_coordination": 2.42, "mean_bond_length_angstrom": 2.426, "formation_energy_ev_per_atom": -0.028, "static_dielectric_constant": 11.715, "refractive_index": 2.885, "tauc_gap_ev": 1.547, "bulk_modulus_gpa": 13.255, "shear_modulus_gpa": 5.949, "electronic_dielectric_constant": 8.028, "hse06_gap_between_levels_at_gamma_ev": 1.467, "failures": [], "structure_from_the_learned_potential": {"cubic_cell_side_angstrom": 14.209, "positions_angstrom": {"As": [[0.067, 3.454, 5.374], [11.851, 11.697, 2.781], [8.579, 6.736, 10.058], [11.589, 3.551, 4.908], [4.546, 10.766, 4.999], [2.232, 12.043, 2.331], [9.925, 9.39, 0.689], [3.911, 7.908, 0.967], [4.995, 4.89, 11.084], [13.787, 11.8, 4.569], [4.798, 13.348, 11.449], [13.769, 9.002, 10.156], [3.26, 7.982, 9.937], [7.968, 13.85, 13.175], [2.62, 2.429, 7.834], [7.501, 7.435, 13.345], [13.97, 7.925, 4.994], [0.87, 3.733, 1.765], [13.792, 1.41, 10.508], [10.166, 3.432, 8.873], [10.394, 9.795, 11.658], [5.387, 0.273, 1.643], [11.877, 13.657, 0.053], [8.773, 2.639, 0.102], [7.546, 2.477, 11.283], [8.989, 1.381, 6.942], [6.572, 6.496, 2.914], [13.344, 10.02, 6.186], [3.323, 2.118, 13.722], [3.014, 7.011, 6.359], [11.104, 7.043, 3.426], [6.793, 13.298, 6.05], [2.287, 10.685, 13.397], [12.132, 3.697, 12.713], [1.232, 1.182, 5.12], [0.304, 12.378, 11.325], [6.464, 6.084, 6.219], [10.876, 8.934, 8.324], [4.86, 13.845, 8.947], [8.347, 1.842, 3.283]], "Se": [[1.044, 0.617, 7.417], [6.497, 3.686, 9.494], [9.938, 12.46, 13.363], [1.619, 0.117, 10.67], [1.663, 9.833, 1.676], [12.769, 9.746, 12.234], [11.385, 14.016, 2.424], [9.717, 10.507, 2.805], [12.931, 13.573, 5.718], [8.202, 3.916, 2.015], [5.311, 8.533, 2.844], [0.894, 5.516, 0.16], [0.272, 11.124, 9.282], [6.881, 12.172, 11.824], [11.18, 2.383, 0.321], [7.073, 13.093, 8.464], [9.904, 7.036, 1.341], [12.451, 5.981, 7.873], [12.462, 13.675, 10.942], [3.501, 5.605, 9.351], [3.439, 11.413, 11.122], [11.317, 1.77, 7.532], [12.05, 4.584, 9.853], [11.82, 4.773, 2.891], [1.39, 8.059, 11.483], [3.418, 2.242, 5.607], [6.944, 11.014, 5.379], [14.118, 2.408, 12.728], [8.685, 7.969, 7.982], [1.214, 4.898, 3.879], [3.61, 12.76, 5.953], [9.204, 13.634, 5.622], [9.656, 1.676, 10.444], [5.678, 1.889, 14.002], [8.429, 4.321, 12.618], [7.459, 13.319, 1.277], [3.197, 3.351, 11.662], [1.945, 8.466, 7.975], [10.264, 10.923, 9.54], [2.626, 12.907, 0.11], [6.012, 1.458, 3.649], [10.821, 5.376, 6.356], [3.251, 3.611, 1.441], [10.944, 9.817, 6.078], [10.599, 7.431, 11.18], [5.133, 8.056, 6.749], [3.527, 11.968, 8.207], [4.398, 9.544, 13.494], [13.106, 8.264, 2.756], [2.092, 8.419, 4.546], [12.86, 5.772, 13.768], [5.198, 5.119, 4.414], [8.613, 3.188, 5.282], [5.484, 6.324, 14.125], [4.608, 11.769, 2.809], [12.871, 11.439, 0.662], [8.021, 7.191, 4.756], [7.573, 9.61, 0.185], [0.931, 4.175, 7.459], [6.879, 8.11, 11.088]]}}, "structure_relaxed_by_dft": {"cubic_cell_side_angstrom": 14.299, "positions_angstrom": {"As": [[0.006, 3.545, 5.501], [12.006, 11.847, 2.754], [8.781, 6.7, 10.176], [11.662, 3.556, 4.95], [4.536, 10.875, 4.983], [2.158, 12.123, 2.27], [10.074, 9.458, 0.849], [4.104, 8.044, 0.987], [5.046, 4.928, 11.208], [13.837, 11.914, 4.659], [4.832, 13.537, 11.433], [13.945, 9.061, 10.168], [3.321, 7.994, 9.854], [7.967, 13.919, 13.301], [2.582, 2.315, 7.821], [7.693, 7.494, 13.478], [14.042, 7.977, 4.933], [0.846, 3.735, 1.939], [13.684, 1.304, 10.638], [10.225, 3.357, 8.903], [10.586, 9.784, 11.758], [5.344, 0.351, 1.636], [11.844, 13.778, 0.041], [8.834, 2.714, 0.138], [7.633, 2.495, 11.436], [9.083, 1.286, 6.92], [6.681, 6.565, 3.0], [13.39, 10.02, 6.202], [3.309, 2.209, 13.883], [3.032, 7.075, 6.289], [11.246, 7.095, 3.508], [6.863, 13.341, 6.11], [2.422, 10.722, 13.478], [12.157, 3.661, 12.79], [1.099, 1.269, 5.067], [0.484, 12.426, 11.335], [6.505, 6.164, 6.324], [10.951, 8.96, 8.36], [4.993, 13.935, 8.902], [8.354, 1.824, 3.274]], "Se": [[0.925, 0.57, 7.336], [6.492, 3.642, 9.66], [9.903, 12.485, 13.525], [1.549, 0.187, 10.612], [1.668, 9.898, 1.609], [12.99, 9.84, 12.257], [11.503, 14.164, 2.474], [9.816, 10.764, 2.853], [12.839, 13.606, 5.798], [8.197, 3.947, 2.061], [5.547, 8.669, 2.86], [0.788, 5.408, 0.2], [0.284, 11.21, 9.26], [6.863, 12.299, 11.885], [11.238, 2.506, 0.428], [7.165, 13.005, 8.511], [9.788, 7.152, 1.584], [12.486, 5.934, 7.895], [12.552, 13.579, 11.21], [3.576, 5.582, 9.408], [3.37, 11.653, 11.179], [11.392, 1.705, 7.539], [12.111, 4.494, 9.865], [11.868, 4.798, 2.938], [1.509, 8.179, 11.484], [3.285, 2.244, 5.541], [6.954, 11.093, 5.307], [14.181, 2.434, 12.762], [8.782, 7.89, 8.056], [1.167, 4.997, 3.991], [3.64, 12.882, 5.927], [9.262, 13.65, 5.573], [9.694, 1.659, 10.517], [5.671, 1.955, 14.075], [8.566, 4.371, 12.716], [7.37, 13.393, 1.287], [3.167, 3.507, 11.86], [1.89, 8.403, 7.961], [10.282, 10.889, 9.65], [2.657, 12.969, 0.04], [6.023, 1.453, 3.678], [10.826, 5.386, 6.41], [3.233, 3.671, 1.545], [10.996, 9.853, 6.119], [10.841, 7.435, 11.204], [5.124, 8.137, 6.772], [3.543, 12.138, 8.182], [4.603, 9.699, 13.629], [13.173, 8.339, 2.688], [2.055, 8.542, 4.515], [12.876, 5.746, 13.858], [5.237, 5.225, 4.506], [8.688, 3.127, 5.274], [5.653, 6.43, 14.266], [4.527, 11.889, 2.775], [12.916, 11.602, 0.578], [8.098, 7.251, 4.875], [7.77, 9.719, 0.104], [0.974, 4.163, 7.59], [7.103, 8.111, 11.199]]}}, "run_times": ["melt and quench on a learned NEP in LAMMPS, and an anneal on PET-MAD-S 1.6, 6 runs (100 atoms): 1,158 to 1,281 s each on 4 vCPUs (AMD EPYC).", "r²SCAN+rVV10 relaxation in VASP, 6 runs (100 atoms): 591 to 2,623 s each on 16 vCPUs (AMD EPYC, Intel Xeon).", "r²SCAN response to a field in VASP, 3 runs (100 atoms): 1,380 to 2,401 s each on 16 vCPUs (AMD EPYC, Intel Xeon).", "r²SCAN+rVV10 force constants in VASP, 3 runs (100 atoms): 415 to 450 s each on 16 vCPUs (AMD EPYC, Intel Xeon).", "r²SCAN+rVV10 elastic constants in VASP, 6 runs (100 atoms): 533 to 1,051 s each on 16 vCPUs (AMD EPYC, Intel Xeon).", "HSE06 levels in VASP, 4 runs (100 atoms): 165 to 238 s each on 16 vCPUs (AMD EPYC, Intel Xeon).", "r²SCAN optical spectrum in VASP, 4 runs (100 atoms): 398 to 748 s each on 16 vCPUs (AMD EPYC, Intel Xeon).", "r²SCAN response to a field in VASP, with no result: 75 s on 16 vCPUs (AMD EPYC)."]}